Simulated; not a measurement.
{"formula": "Ba2Gd2O5", "space_group": "P4mm", "property": "orbital make-up of the electronic states", "method": {"name": "r²SCAN, with Löwdin's projections of the states", "program": "our DFT code", "known_error": "In our tests on 61 crystals, our DFT code and VASP agreed within 0.05 eV on a centre and 1 point on a share nine times in ten, but another choice of orbitals often changes a share by 10 to 60% of itself, and typically moves a centre by 0.1 eV, or by 0.3 for an early metal's d and 0.7 for a metal's p."}, "notes": ["Our DFT code projects the states on free atoms' orbitals, made orthogonal by Löwdin's method, and our own script averages over energy, so counts and shares are approximate.", "A shell's centre is the mean energy of the middle 80% of its filled states, over all its element's atoms, and its marks are the means around their 10% and 90% points. Its count includes its share of the bonds, so a formally empty shell has one too.", "What a shell has below the lowest energy that is counted, as in the 2s bands of N, O and F, is left out, so its count can be short.", "r²SCAN puts Gd's filled 4f states about 3 eV too high, and its empty ones too low.", "Energies are from the valence-band top, and states are counted down to −12 eV, or −17 for Ba 5p. A shell may have gaps between its marks, so its centre is a mean and needn't be a level. Weight in a distant band can pull a mark far out, and the centre too.", "The shares of the highest filled and the lowest empty state are means over any states that are degenerate with them. Those within 0.3 eV can differ, since a flatter band nearby can outweigh that state.", "The rest of the states lies in shells that aren't named, such as most elements' outer s, or in no orbital, as between the atoms. Most metals' empty p shells aren't projected on, so their neighbours' counts and shares take in part of that weight.", "The empty d shell of Ba is projected on for the shares, and not for the counts.", "The d shells of Ba and Gd are wide enough to take in part of the neighbours' states, so their weight in the filled states can be too high.", "These states are calculated without spin–orbit coupling, which would split Ba 5p and Gd 4f.", "The remaining notes are on the crystal's structure and ground state.", "The gap in r²SCAN is typically 20 to 30% too narrow, by our tests.", "r²SCAN can choose the wrong magnetic order, or give one to a crystal that really has none."], "caution": "The crystal's structure or ground state is in some doubt; see the notes after the results.", "values": {"filled_shells": {"Ba 5p": {"electrons_per_atom": 5.9, "centre_eV": -11.42, "lower_mark_eV": -12.2, "upper_mark_eV": -10.3}, "Gd 5d": {"electrons_per_atom": 1.4, "centre_eV": -2.16, "lower_mark_eV": -2.9, "upper_mark_eV": -1.2}, "Gd 4f": {"electrons_per_atom": 7.1, "centre_eV": -2.18, "lower_mark_eV": -2.7, "upper_mark_eV": -1.3}, "O 2p": {"electrons_per_atom": 5.0, "centre_eV": -1.6, "lower_mark_eV": -2.8, "upper_mark_eV": -0.5}}, "shares_within_0.3_eV_of_the_valence_band_top_percent": {"O 2p": 78, "Gd 4f": 15, "Gd 5d": 2, "Ba 5d": 1, "the rest": 5}, "shares_within_0.3_eV_of_the_conduction_band_bottom_percent": {"Ba 5d": 47, "Gd 5d": 30, "O 2p": 7, "Gd 4f": 4, "the rest": 13}, "shares_of_the_highest_filled_state_percent": {"O 2p": 78, "Gd 4f": 16, "Gd 5d": 1, "the rest": 5}, "shares_of_the_lowest_empty_state_percent": {"Ba 5d": 48, "Gd 5d": 31, "O 2p": 5, "Gd 4f": 2, "the rest": 13}}, "structure": {"cell": {"a": 4.452, "c": 8.591}, "sites": [["Ba", "1a", 0, 0, 0], ["Ba", "1a", 0, 0, 0.4594], ["Gd", "1b", 0.5, 0.5, 0.1974], ["Gd", "1b", 0.5, 0.5, 0.6958], ["O", "1b", 0.5, 0.5, 0.9467], ["O", "2c", 0.5, 0, 0.2131], ["O", "2c", 0.5, 0, 0.6284]], "relaxed_in": "r²SCAN", "starting_structure": "a calculated one from the Alexandria database"}, "ground_state": {"method": "r²SCAN", "program": "our DFT code", "energy_above_hull_meV_per_atom": 105, "magnetic_order": "antiferromagnetic"}, "notes_on_the_results": {"notes": ["The highest energy at which Ba 5p holds most of the states is −10.36 eV, and the next band begins 7.20 eV above that.", "The remaining notes are on the crystal's structure and ground state.", "Another structure of this formula, one built by analogy in space group Pbam, lies 55 meV per atom below the crystal."]}, "run_times": {"this_property": ["Our DFT code, r²SCAN single point with density of states, 2 runs (18 atoms, 48 k-points, 567-point k-mesh for the density of states, spin-polarised): 39 to 49 s each on 16 vCPUs (AMD EPYC).", "Of these, the runs added for the analysis of the shells (methods run: r²SCAN) used 13 vCPU-minutes.", "Of these, the runs added for the analysis of the band edges (methods run: r²SCAN) used 10 vCPU-minutes.", "A calculation may also rest on runs that weren't added for it."]}}